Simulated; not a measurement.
{"formula": "TiTa2Ir9", "space_group": "P4/mmm", "property": "Mössbauer parameters", "of": {"nucleus": "193Ir"}, "method": {"name": "r²SCAN", "program": "dft", "known_error": "These runs use's own PAW data, which differ from the ground state's."}, "notes": ["Spin–orbit coupling is left out, which can move the gradients at and beside Ta and Ir. In our tests it moved some heavy elements' by next to nothing, and Bi's in Bi₂Se₃ by over half."], "caution": "Some of these results are doubtful; see the notes after them.", "structure": {"cell": {"a": 3.884, "c": 11.641}, "sites": [["Ti", "1a", 0, 0, 0], ["Ta", "2g", 0, 0, 0.3303], ["Ir", "1c", 0.5, 0.5, 0], ["Ir", "2e", 0, 0.5, 0.5], ["Ir", "2h", 0.5, 0.5, 0.3331], ["Ir", "4i", 0, 0.5, 0.1654]], "relaxed_in": "r²SCAN", "starting_structure": "a calculated one from the Alexandria database"}, "values": {"sites": {"Ir1": {"isomer_shift_mm_per_s": 0.56, "quadrupole_splitting_mm_per_s": -0.61, "Vzz_1e21_V_per_m2": -3.94, "asymmetry": 0, "Vzz_axis": "along c"}, "Ir2": {"isomer_shift_mm_per_s": 0.49, "quadrupole_splitting_mm_per_s": -0.3, "Vzz_1e21_V_per_m2": -1.91, "asymmetry": 0.19, "Vzz_axis": "at right angles to c"}, "Ir3": {"isomer_shift_mm_per_s": 0.57, "quadrupole_splitting_mm_per_s": -0.27, "Vzz_1e21_V_per_m2": -1.78, "asymmetry": 0, "Vzz_axis": "along c"}, "Ir4": {"isomer_shift_mm_per_s": 0.61, "quadrupole_splitting_mm_per_s": -0.51, "Vzz_1e21_V_per_m2": -3.33, "asymmetry": 0.09, "Vzz_axis": "at right angles to c"}}, "mean_isomer_shift_mm_per_s": 0.57}, "ground_state": {"method": "r²SCAN", "program": "dft", "energy_above_hull_meV_per_atom": 0, "magnetic_order": "none"}, "notes_on_the_results": {"notes": ["The parameters are for atoms at rest. Velocities are for the γ ray of 73 keV. The splitting has the sign of eQVzz, for the ground level's tabulated quadrupole moment Q of +751 mb (Stone, IAEA, INDC(NDS)-0833, 2021). A site's number counts its element's sites in the structure's order.", "At Ir1, a coarser mesh of k-points changes the quadrupole splitting by 0.04 mm/s.", "At Ir2, a coarser mesh of k-points changes the quadrupole splitting by 0.03 mm/s.", "At Ir3, a coarser mesh of k-points changes the quadrupole splitting by 0.03 mm/s.", "At Ir4, a coarser mesh of k-points changes the quadrupole splitting by 0.03 mm/s.", "By Löwdin's projections in the DFT code, Ir1's d orbitals hold 7.91 electrons, and dxy + dx²−y² − (dxz + dyz)/2 − dz² is +0.06, with z along the axis of Vzz; Ir2's d orbitals hold 7.90 electrons, and dxy + dx²−y² − (dxz + dyz)/2 − dz² is +0.03, with z along the axis of Vzz; Ir4's d orbitals hold 7.90 electrons, and dxy + dx²−y² − (dxz + dyz)/2 − dz² is +0.04, with z along the axis of Vzz. These counts move charge from anions to cations, so they compare only between sites with like neighbours, and to about 0.03 electron. A positive imbalance makes Vzz more positive, but uneven p orbitals, which aren't counted, often outweigh it.", "The isomer shift is against Ir metal, from the density at the nucleus by a straight line that is fitted to the measured shifts of 7 sites. So few sites make the known error itself unsure, and five of them are complex ions, which we calculated in salts of our own choice."]}, "run_times": {"this_property": ["r²SCAN single point with electric field gradients (12 atoms, 1,024 k-points): 86 s on 4 vCPUs (Intel Xeon).", "r²SCAN single point with electric field gradients on a coarser k-mesh as a check (12 atoms, 486 k-points): 61 s on 4 vCPUs (Intel Xeon).", "r²SCAN single point (12 atoms, 486 k-points): 38 s on 4 vCPUs (AMD EPYC).", "Together these used 12 vCPU-minutes."]}}